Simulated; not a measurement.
{"formula": "Ag2ZrSe3", "space_group": "P1", "property": "refractive index and optical absorption", "method": {"name": "r²SCAN by independent particles, moved to HSE06's gap, without excitons, local fields, phonons or spin–orbit coupling", "program": "dft", "known_error": "In our tests on 54 crystals with direct gaps over 1.2 eV, it missed the refractive index measured below the gap by 3% on average, while Abbe numbers were about a quarter too high, and absorption near the edge was often only half the measured."}, "notes": ["The onsets share the error of HSE06's gap. In our tests on nine compounds of Cu with an early transition metal, HSE06 was usually too wide, by 0.3 eV on average, and in two such oxides of Ag it was within 0.25.", "Coordinates of k are in the reciprocal axes of the conventional cell.", "The remaining notes are on the crystal's structure and ground state.", "r²SCAN puts Cu's and Ag's filled d levels too high, so such a compound's gap is typically 0.6 to 1.1 eV too narrow, and can close."], "structure": {"cell": {"a": 6.823, "b": 6.892, "c": 6.92, "alpha": 60.69, "beta": 84.56, "gamma": 77.13}, "sites": [["Ag", "1a", 0, 0, 0], ["Ag", "1a", 0.0149, 0.2776, 0.4744], ["Ag", "1a", 0.0647, 0.67, 0.5251], ["Ag", "1a", 0.1977, 0.5404, 0.9942], ["Zr", "1a", 0.5509, 0.7915, 0.3561], ["Zr", "1a", 0.5899, 0.1037, 0.7029], ["Se", "1a", 0.3153, 0.8906, 0.6396], ["Se", "1a", 0.3217, 0.137, 0.0111], ["Se", "1a", 0.3599, 0.4833, 0.3625], ["Se", "1a", 0.7516, 0.4156, 0.7131], ["Se", "1a", 0.7848, 0.0509, 0.3704], ["Se", "1a", 0.7858, 0.7203, 0.0311]], "relaxed_in": "r²SCAN", "starting_structure": "a calculated one from the Alexandria database"}, "values": {"refractive_index_at_long_wavelengths": 3.23, "electronic_permittivity": 10.4, "refractive_index_at_589_nm": 4.26, "refractive_index_at_589_nm_by_polarisation": {"at 49° from a": 4.09, "at 44° from c": 4.19, "at 13° from b": 4.51}, "birefringence_at_long_wavelengths": 0.212, "birefringence_at_589_nm": 0.419, "abbe_number": null, "onset_of_direct_absorption_at_1_per_μm_eV": 1.76, "onset_above_band_gap_eV": 0.32, "onset_of_direct_absorption_at_10_per_μm_eV": 1.98, "direct_absorption_at_589_nm_per_μm": 15, "efficiency_of_an_ideal_solar_cell_0.5_μm_thick_by_direct_absorption_percent": 22.2}, "ground_state": {"method": "r²SCAN", "program": "dft", "energy_above_hull_meV_per_atom": 48, "magnetic_order": "none"}, "notes_on_the_results": {"notes": ["Every transition is moved up by 0.48 eV, which makes the least direct gap 1.67 eV, as in HSE06. The band gap in HSE06 is 1.44 eV, and without phonons nothing is absorbed between the two.", "The transition across r²SCAN's least direct gap, at a point near k = (0.28, 0.4, −0.11), is weak: its Kane energy 2|p|²/m is 0.06 eV, as a mean over polarisations. The first transition at that point whose mean Kane energy is 1 eV or more lies 1.15 eV higher.", "Some polarisation reaches 1 per μm at 1.72 eV, and at 1.81 eV all of them do, a spread of 0.08 eV. The first polarisation lies at 32° from c and the last at 56° from c, 88° apart.", "Up to 9 eV, the mean ε₂, smoothed by 0.1 eV, has peaks of 13 at 2.9 eV and 9.5 at 5.0 eV.", "Light of 589 nm lies above the direct gap, so the index there is the real part of a complex one, which we haven't tested and which can change fast with the wavelength. The mean index doesn't rise from 656 nm to 486, where it is 4.23 and 3.68, so it has no Abbe number.", "Sunlight (AM1.5G) offers 31.3 mA/cm² above the band gap of 1.44 eV, of which a film 500 nm thick on a mirror, with no reflection at its front, absorbs 21.4 by direct transitions. With only the radiative loss of a perfect absorber with that gap, a film's efficiency would be 22.2%."]}, "run_times": {"this_property": ["HSE06 single point with band energies (12 atoms, 4×4×4 k-mesh, bands at 5 k-points): 49 s on 32 vCPUs (AMD EPYC).", "r²SCAN single point with independent-particle optics (12 atoms, 4×4×4 k-mesh, 160 bands, k·p interpolation between the k-points): 2.0 min on 4 vCPUs (AMD EPYC).", "r²SCAN single point with independent-particle optics (12 atoms, 4×4×4 k-mesh, 1 k-point for the optics, 28 empty bands): 58 s on 4 vCPUs (AMD EPYC).", "Together these used 38 vCPU-minutes."]}}